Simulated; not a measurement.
{"series": "A free film of a compound in the phase monoclinic (P2₁/c) with (101) faces, 3 layers of cations thick, at its crystal's own lattice, bare", "what_changes": "the compound", "about": "These values are gathered from the members' own records, and the series may have further members that aren't given here. A pair of members is compared in the methods that have both. The methods disagree on it if two put it in opposite orders, each by more than any stated margin, and it's otherwise too close to tell if one is within that margin. Signs are counted likewise. A percentage is null where the mean size is within the margin. Agreement between methods doesn't show that they're right.", "quantities": [{"quantity": "the film's energy over the compound's usual crystal, in meV per cation", "methods_and_checks": ["Single points, in VASP unless another code is named, on r²SCAN+rVV10 structures that the learned potential PET-MAD searched, at 0 K with static nuclei. One-shot HSE06 is HSE06's energy and levels on r²SCAN+rVV10's orbitals, without self-consistency. r²SCAN+rVV10's bare surface energies, as means over Wulff shapes, against 17 measured on oxides, nearly all by calorimetry on powders: 28% off on average (our mark is 25%), and 7 are too large in size; the changes between them are 79% off (mark 50%), and 37 of 49 go the right way. This missed our marks. The measurements disagree too: monoclinic ZrO2 has 3.45 J/m² by its heat of solution (Radha et al., 2009), and 1.93 by that of adsorbing water (Drazin and Castro, 2015). r²SCAN+rVV10's shifts of the outer atoms, against 18 from diffraction on TiO2, Al2O3, MgO and ZnO: 64% off on average (our mark is 40%), and 12 are too large in size; 16 of 18 have the right sign. This missed our marks. A search with twice the effort, from another seed, found a lower form, by over 0.02 J/m², in 0 of 40 bare films that keep their phase. The largest gain was 0.00 J/m², or 0% of their mean surface energy. The records give the forms so found, but a film with no such start may have missed as much."], "members": [{"member": "HfO2", "note": "It has left its phase, as it was cut.", "r²SCAN+rVV10": 1299.6, "r²SCAN": 1106.1, "PBEsol": 1038.4, "LDA": 1273.1, "one-shot HSE06": 979.5, "HSE06": 980.2}, {"member": "ZrO2", "note": "A film that we count as having left this phase is 0.75 J/m² lower in r²SCAN+rVV10. Any faces with which it leaves its phase are passed over, so its faces needn't be those that it has at other thicknesses.", "r²SCAN+rVV10": 1843.7, "r²SCAN": 1656.5, "PBEsol": 1576.1, "LDA": 1810.6, "one-shot HSE06": 1546.8, "HSE06": 1546.1}, {"member": "Hf0.5Zr0.5O2", "note": "It has left its phase, as it was cut.", "r²SCAN+rVV10": 1241.4, "r²SCAN": 1054.2, "PBEsol": 993.5, "LDA": 1226.2, "one-shot HSE06": 937.7, "HSE06": 939.1}], "agreement": {"margin": 3.0, "all methods": {"on_each_member's_sign": {"agree": 3, "disagree": 0}, "on_each_pair's_order": {"agree": 3, "disagree": 0}}, "r²SCAN against r²SCAN+rVV10": {"on_each_member's_sign": {"agree": 3, "disagree": 0}, "on_each_pair's_order": {"agree": 3, "disagree": 0}, "mean_difference": -189.0, "mean_absolute_difference_as_percent_of_the_mean_size": 13.0, "mean_absolute_difference_in_changes_between_members_as_percent_of_their_mean_size": 1.0}, "PBEsol against r²SCAN+rVV10": {"on_each_member's_sign": {"agree": 3, "disagree": 0}, "on_each_pair's_order": {"agree": 3, "disagree": 0}, "mean_difference": -259.0, "mean_absolute_difference_as_percent_of_the_mean_size": 17.7, "mean_absolute_difference_in_changes_between_members_as_percent_of_their_mean_size": 3.3}, "LDA against r²SCAN+rVV10": {"on_each_member's_sign": {"agree": 3, "disagree": 0}, "on_each_pair's_order": {"agree": 3, "disagree": 0}, "mean_difference": -24.9, "mean_absolute_difference_as_percent_of_the_mean_size": 1.7, "mean_absolute_difference_in_changes_between_members_as_percent_of_their_mean_size": 3.0}, "one-shot HSE06 against r²SCAN+rVV10": {"on_each_member's_sign": {"agree": 3, "disagree": 0}, "on_each_pair's_order": {"agree": 3, "disagree": 0}, "mean_difference": -307.0, "mean_absolute_difference_as_percent_of_the_mean_size": 21.0, "mean_absolute_difference_in_changes_between_members_as_percent_of_their_mean_size": 3.9}, "HSE06 against r²SCAN+rVV10": {"on_each_member's_sign": {"agree": 3, "disagree": 0}, "on_each_pair's_order": {"agree": 3, "disagree": 0}, "mean_difference": -306.0, "mean_absolute_difference_as_percent_of_the_mean_size": 21.0, "mean_absolute_difference_in_changes_between_members_as_percent_of_their_mean_size": 3.6}}}, {"quantity": "the film's gap, in eV", "methods_and_checks": ["Single points, in VASP unless another code is named, on r²SCAN+rVV10 structures that the learned potential PET-MAD searched, at 0 K with static nuclei. One-shot HSE06 is HSE06's energy and levels on r²SCAN+rVV10's orbitals, without self-consistency. The crystals' ionisation energies in HSE06, one-shot or self-consistent, against 9 from photoemission on oxides and GaN: 7% off on average (our mark is 10%), and 3 are too large in size; the changes between them are 71% off (mark 50%), and 24 of 27 go the right way. This missed our marks. A search with twice the effort, from another seed, found a lower form, by over 0.02 J/m², in 0 of 40 bare films that keep their phase. The largest gain was 0.00 J/m², or 0% of their mean surface energy. The records give the forms so found, but a film with no such start may have missed as much. One-shot gaps are wider than self-consistent ones by 10% in TiO2, 32% in CeO2, and within 5% of them in our other compounds that had both."], "members": [{"member": "HfO2", "note": "It has left its phase, as it was cut.", "r²SCAN+rVV10": 5.51, "one-shot HSE06": 6.77, "HSE06": 6.64}, {"member": "ZrO2", "note": "A film that we count as having left this phase is 0.75 J/m² lower in r²SCAN+rVV10. Any faces with which it leaves its phase are passed over, so its faces needn't be those that it has at other thicknesses.", "r²SCAN+rVV10": 3.87, "one-shot HSE06": 5.1, "HSE06": 4.97}, {"member": "Hf0.5Zr0.5O2", "note": "It has left its phase, as it was cut.", "r²SCAN+rVV10": 5.03, "one-shot HSE06": 6.28, "HSE06": 6.16}], "agreement": {"margin": 0.05, "all methods": {"on_each_member's_sign": {"agree": 3, "disagree": 0}, "on_each_pair's_order": {"agree": 3, "disagree": 0}}, "one-shot HSE06 against r²SCAN+rVV10": {"on_each_member's_sign": {"agree": 3, "disagree": 0}, "on_each_pair's_order": {"agree": 3, "disagree": 0}, "mean_difference": 1.25, "mean_absolute_difference_as_percent_of_the_mean_size": 26.0, "mean_absolute_difference_in_changes_between_members_as_percent_of_their_mean_size": 1.8}, "HSE06 against r²SCAN+rVV10": {"on_each_member's_sign": {"agree": 3, "disagree": 0}, "on_each_pair's_order": {"agree": 3, "disagree": 0}, "mean_difference": 1.12, "mean_absolute_difference_as_percent_of_the_mean_size": 23.3, "mean_absolute_difference_in_changes_between_members_as_percent_of_their_mean_size": 1.8}}}]}